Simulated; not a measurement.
{"formula": "MnFeCo2", "space_group": "P4/mmm", "property": "optical response and colour of a metal", "method": {"name": "r²SCAN", "program": "dft", "known_error": "In our tests on 21 metals, its reflectance near 633 nm missed the measured one by 4 percentage points in the median, but by 19 to 28 in copper, TiN and AuAl₂, and in an earlier test by 38 in VN."}, "notes": ["The spectrum is that of independent particles, without local fields or spin–orbit coupling. The free electrons' damping isn't calculated, but taken as 0.1 eV. The transitions between bands are smeared by 0.1 eV, and their lifetimes, which would smooth peaks and dips, are left out.", "A reflectance is a flat surface's at normal incidence, and the colour is that of its mirror reflection in daylight. They and ε are means over polarisations. The film is free-standing and has that mean ε, and the sunlight is AM1.5G. The sphere is far smaller than the wavelength, and a value for a range is a mean over photon energy.", "These are the figures of the magnetic order that is given, and can change much with that order. The plasma energy and colour can be far off if the moments are false.", "The lowest plasmon is taken as the first energy at which ε₁ rises through zero with an ε₂ under 2, or under 5 if that zero is sharp. The strongest peak of energy loss can lie far higher.", "The remaining notes are on the crystal's structure and ground state.", "r²SCAN puts the magnetic metals Cr, Fe and Co too low in energy beside many of their compounds, so one that has been made can seem unstable, most of all where that element is among its competing phases.", "r²SCAN can give a metal moments that are too large, or that the real one lacks, and can choose the wrong order."], "structure": {"cell": {"a": 2.845, "c": 5.706}, "sites": [["Mn", "1a", 0, 0, 0], ["Fe", "1b", 0, 0, 0.5], ["Co", "2h", 0.5, 0.5, 0.2588]], "relaxed_in": "r²SCAN", "starting_structure": "a guess, made by putting other elements into another crystal's structure, and relaxing or resizing it with learned potentials"}, "values": {"unscreened_plasma_energy_of_free_electrons_eV": 4.47, "polarisation_of_plasmon_and_onset": "none, as they are those of the mean ε", "lowest_plasmon_eV": 7.48, "interband_onset_eV": null, "reflectance_percent": {"450 nm": 55, "550 nm": 53, "633 nm": 54, "650 nm": 54}, "permittivity_at_633_nm": {"ε1": 5.1, "ε2": 24}, "interband_ε2": {"0.5 eV": 40, "0.75 eV": 34, "1 eV": 22, "1.25 eV": 21, "1.5 eV": 24, "2 eV": 24, "3 eV": 22, "5 eV": 6.7}, "colour_CIELAB": {"L*": 78, "a*": 1, "b*": -2, "C*": 2}, "sunlight_absorbed_by_an_opaque_piece_percent": 44, "daylight_through_a_10_nm_film_percent": 19, "width_of_hyperbolic_range_eV": 0.0, "absorption_of_a_small_sphere_in_water_um2_per_um3": {"400 to 700 nm": 11, "700 to 1350 nm": 5.0}, "mean_interband_ε2_from_800_to_2500_nm": 27}, "ground_state": {"method": "r²SCAN", "program": "dft", "energy_above_hull_meV_per_atom": 19, "magnetic_order": "ferromagnetic"}, "notes_on_the_results": {"notes": ["The mean ε₁ first rises through zero at 1.06 eV, but with an ε₂ of 23 that is too damped to count as a plasmon. The lowest zero that is sharp, or has little loss, is the plasmon at 7.48 eV. By axis, the lowest plasmons are: none under 8 eV (a zero at 1.06 eV is too damped) across c and 7.36 eV (a zero at 1.06 eV is too damped) along c.", "Up to 8 eV, the mean ε₂ of the transitions between bands has a local peak of 27 at 1.7 eV. It is already over 1 at 0.3 eV, the lowest energy that is looked at, so no onset is given. A clear window, in which it stays under 1 just above the plasmon, is looked for only where the plasmon lies under 5 eV.", "The absorption of a small sphere of it in water has no strong, clear peak between 0.5 and 5 eV, but rises to 78 μm² per μm³ by 5 eV. The sphere's plasmon needs ε₁ near −3.5 and a small ε₂.", "From 2.80 eV to 3.21 eV, ε₁ is negative for one polarisation and positive for another, and that is the widest of several such stretches. But to count as hyperbolic it has to be larger in size than ε₂ in both, and no such range is 0.05 eV wide. Within that stretch it comes nearest at 2.92 eV, where ε is −1.7 + 23i across c and 1.7 + 22i along c."]}, "run_times": {"this_property": ["r²SCAN single point with independent-particle optics (4 atoms, 4,536 k-points, 36 empty bands, spin-polarised): 16 min on 4 vCPUs (AMD EPYC)."]}}